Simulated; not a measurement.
{"formula": "SrHgO2", "space_group": "R-3m", "property": "band gap under pressure", "method": {"name": "r²SCAN, from cells of slightly less and more volume with the shape and atoms relaxed, at 0 K", "program": "dft", "known_error": "In our tests of r²SCAN on nine mostly stiff crystals without moments, the gap's dE/d ln V was on average 1.0 eV from the measured one and its dE/dP 7 meV per GPa, though a soft crystal's error per GPa can be many times that."}, "notes": ["The slopes leave out spin–orbit coupling, which can change them.", "The remaining notes are on the crystal's structure and ground state.", "A measured crystal that otherwise matches it is reported with a distortion to a lower symmetry, which the calculated one lacks.", "The gap in r²SCAN is typically 20 to 30% too narrow, by our tests."], "values": {"gap_slope_with_pressure_meV_per_GPa": 32.9, "gap_slope_with_log_volume_eV": -1.86, "least_direct_gap_slope_with_log_volume_eV": 1.48, "hydrostatic_bulk_modulus_GPa": 56.5}, "structure": {"cell": {"a": 3.834, "c": 19.059}, "sites": [["Sr", "3a", 0, 0, 0], ["Hg", "3b", 0, 0, 0.5], ["O", "6c", 0, 0, 0.3969]], "relaxed_in": "r²SCAN", "starting_structure": "a measured one from the Crystallography Open Database"}, "ground_state": {"method": "r²SCAN", "program": "dft", "energy_above_hull_meV_per_atom": 0, "band_gap_eV": 2.85, "band_gap_with_spin_orbit_eV": 2.82, "magnetic_order": "none"}, "notes_on_the_results": {"notes": ["With 2% less and more volume (steps of 0.02 in ln V), and the shape and atoms relaxed, the pressure changes by +1.18 and −1.08 GPa, which is a bulk modulus of 56.5 GPa. Each 1% of volume changes a by 0.48% and c by 0.04%.", "The r²SCAN gap changes by +37 meV when squeezed and by −37 meV when stretched, so dE/d ln V is −1.86 eV and dE/dP is 32.9 meV per GPa.", "The least direct gap changes by −31 meV when squeezed and by +29 meV when stretched, so its dE/d ln V is 1.48 eV and its dE/dP is −26.3 meV per GPa.", "The remaining notes are on the crystal's structure and ground state.", "The crystal's relaxation began in space group P3_221 with 12 atoms in the primitive cell, and ended within 0.03 Å of the higher symmetry of space group R-3m."]}, "run_times": {"this_property": ["r²SCAN relaxation in a fixed cell, 5 runs (4 atoms, 500 k-points): from 9 s (1 step) to 14 s (3 steps) on 4 vCPUs (AMD EPYC), summing to 54 s.", "r²SCAN single point with band energies, 3 runs (4 atoms, 108 k-points, bands at 36 k-points): 6 to 7 s each on 4 vCPUs (AMD EPYC), summing to 20 s.", "Together these used 4.9 vCPU-minutes."]}}